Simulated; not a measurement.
{"film": "phosphosilicate glass with one P to eight Si", "gas": "CO₂", "method": "Plane-wave PAW DFT in VASP 6.6.1, at Γ, in fixed periodic cells with one neutral molecule or atom of the gas. The learned potential PET-MAD-S 1.6, with D3, proposed the sites and paths, and chose the optimiser's steps. Any structure here was then relaxed on r²SCAN+rVV10's own forces, with a cutoff of 400 eV and VASP's standard PAW datasets for most non-metals. Those settings also gave the vibrations, and leave multiple bonds such as N₂'s about 1% too long. Energies are single points at those structures, with more accurate datasets and a cutoff of 600 eV, in r²SCAN+rVV10, rev-vdW-DF2, PBE0-D3(BJ) and r²SCAN. The last lacks long-range dispersion, and any of them may prefer another site or path than the first's. Spin is assumed to be absent. Energies have no zero-point or thermal term, unless they say so.", "cells": "The film is modelled by 5 periodic cells, with no surface, which were chosen from 12 for a low energy and a wide gap. Each was built from chosen groups, with no dangling bond, by Wooten, Winer and Weaire's bond switching on our own rough springs, at a chosen 2.2 g/cm³, so its chemistry is assumed, and a deposited film has more defects. The learned potential PET-MAD-S 1.6 then relaxed each, with or without a brief anneal, and kept whichever of 50 or more local disturbances lowered it, and r²SCAN+rVV10 relaxed it to zero stress. This case tried 5 of them, with their atoms relaxed again in VASP.", "check_against_measurements": "This case has no verdict of its own. r²SCAN+rVV10's medians, with zero-point energy, were compared with measurements by marks that were set beforehand. Plain, melt-quenched amorphous SiO₂ passes, against silica glass. For He, Ne, H₂, O₂, Ar and N₂ the barriers to diffusion are off by 0.11 eV (14%) on average, and the permeabilities, at 200 to 1,000 °C, by a factor of 5. With Kr too, the permeabilities' activation energies are off by 0.16 eV (19%). Ar's barriers are too high, and O₂'s and N₂'s too low. SiO₂ of ordinary density that was built by bond switching is too open: its permeabilities are about 30 times too high, and their activation energies just miss their mark of 25%. A looser set of four barriers to diffusion, whose real films may differ from these cells, is off by 44%, and misses its mark of 35%. He's in amorphous ZrSiO₄ is within 1%, and water's is too low by under 10% in SiO₂ and by about a quarter in porous SiCOH, but H₂'s in hydrogenated carbon is six times too high. Against membranes that probably have pores or defects, with no mark, the activation energies of He and H₂ in SiC:H are six to eight times too high, and in the most methylated SiCOH, He's is about 20% too high and CO₂'s a third of the measured one. So a deposited film may pass a gas far more easily than these cells do.", "known_errors": "These are of the barrier to permeation in r²SCAN+rVV10, with percentages of the values' mean size. A case's cells scatter by 0.42 eV (37%) on average, as a standard deviation, so a median of five is itself rough. In cells of 22 films, nearly all of light elements, eight k-points or single points in a second code (our DFT code) each moved it by under 0.01 eV (under 1%) on average. Relaxing at the final settings moved it by 0.02 eV (1%), mostly through one cell that fell by a fifth. In the learned potential, eight copies of the cell with one molecule lowered it by 0.04 eV (3%) on average, and by up to 0.12 eV, in the 20 that converged. A harder search from another seed gave the same value, to 0.03 eV, in 24 of 28 cells, a lower one in two, a higher one in one, and no path in one. ", "film_alone": {"atoms_in_a_cell": {"Si": 32, "P": 4, "O": 74}, "density_g_per_cm3": 2.31, "median_gap_at_Γ_eV": {"r²SCAN+rVV10": 5.77, "rev-vdW-DF2": 5.05, "PBE0-D3(BJ)": 7.79, "r²SCAN": 5.9}}, "definitions": "A cell's path is the lowest that was found on which the gas can go on without end, in any one direction, through the periodic film. A window is a narrow place between two voids, and a top is a maximum of the energy along a path. The barrier to permeation is the highest top's energy minus the free gas's, and is negative where the whole path lies below that. The barrier to diffusion is that top's energy minus the cell's lowest site's, for a gas that has come to equilibrium among the sites. The gas has to stay whole, with no new covalent bond, though it may bind to a metal's ion, and H₂O, NH₃, HF and H₂ to any cation. Nothing here includes pinholes, cracks, grain boundaries, pores wider than a cell or transport after a reaction, any of which can carry far more in a real film. The potential searched the windows, dropping any hop in which the gas reacts, and it alone shows that a path joins up. DFT converged those of its tops that could be the highest, and their rivals, and then relaxed to both sides of the highest. A ring is a loop of the film's bonds at that top. The gas is followed in straight lines from the top to the minima on both sides, and may cross the smallest ring well before or after the top, which counts only if that ring is still whole. A larger ring is also named if one was found around the gas at the top. A top's lowest vibration is taken for the one along the path, and is left out. The gas's vibrations are harmonic, with the film held. One whose force constant is negative or under 0.05 eV/Å² is listed as soft, and is raised to that wherever it's used. The film's strain energy is that of its atoms as they stand, with the gas taken away, minus the relaxed film's. Two of the film's atoms count as bonded up to 0.33 Å beyond their covalent radii's sum, but not a metal to a metal, Si or Ge, nor two cations that only share an edge. A bond is listed as broken or made only if their distance also changes by more than 0.5 Å.", "cells_with_a_value": 5, "doubts": ["Some of these results are doubtful; see the notes after them."], "median_barrier_to_permeation_eV": {"r²SCAN+rVV10": 0.64, "rev-vdW-DF2": 0.95, "PBE0-D3(BJ)": 0.77, "r²SCAN": 1.01}, "methods_with_dispersion_agree_on_that": {"on_the_sign": true, "spread_eV": 0.31, "as_a_percent_of_r²SCAN+rVV10's": 48}, "median_barrier_to_diffusion_eV": {"r²SCAN+rVV10": 1.19, "rev-vdW-DF2": 1.29, "PBE0-D3(BJ)": 1.18, "r²SCAN": 1.19}, "r²SCAN+rVV10's_medians_with_the_gas's_zero-point_energy_eV": {"permeation": 0.69, "diffusion": 1.2}, "rough_permeability": {"about": "By transition-state theory at each cell's highest top alone: (kT/h) × (q_top/q_gas) × exp(−E/kT) × L²/(3V) ÷ RT. E is the barrier to permeation with no zero-point energy, L the path's repeat and V the cell's volume. q_top is the partition function of the gas's vibrations there, less the lowest, and q_gas the free ideal gas's in a unit volume, both from the bottoms of their wells. Every method takes r²SCAN+rVV10's vibrations. For a dilute gas, the flux through a film is this times the difference in pressure, divided by the thickness. It leaves out other paths and tops, tunnelling, the film's own motion and any change in the film on heating. It's therefore uncertain by a power of ten at best, and by many where the barrier is high, the film is cold or the cells differ. At 25 °C the median cell's lowest site would be half full at about 1e4 Pa, above which the gas isn't dilute and this may not hold.", "median_log10_of_mol_per_m_s_Pa": {"25 °C": {"r²SCAN+rVV10": -27.7, "rev-vdW-DF2": -32.9, "PBE0-D3(BJ)": -29.9, "r²SCAN": -34.0}, "200 °C": {"r²SCAN+rVV10": -23.4, "rev-vdW-DF2": -26.6, "PBE0-D3(BJ)": -24.8, "r²SCAN": -27.3}, "400 °C": {"r²SCAN+rVV10": -21.1, "rev-vdW-DF2": -23.4, "PBE0-D3(BJ)": -22.1, "r²SCAN": -23.9}, "900 °C": {"r²SCAN+rVV10": -18.7, "rev-vdW-DF2": -20.0, "PBE0-D3(BJ)": -19.3, "r²SCAN": -20.3}}, "r²SCAN+rVV10's_in_each_cell": {"25 °C": [-32.7, -25.2, -31.9, -27.7, -24.9], "200 °C": [-26.4, -21.7, -26.0, -23.4, -21.6], "400 °C": [-23.1, -19.9, -23.0, -21.1, -19.8], "900 °C": [-19.7, -17.9, -19.8, -18.7, -17.9]}}, "by_cell": {"cell 1": {"search": "The potential tried 72 windows and relaxed 40 hops among 30 sites, in 31,585 force calls. The path repeats after 17.2 Å. DFT was run at 3 of its 10 tops, and at 3 of rival paths.", "highest_top": {"energy_above_the_free_gas_eV": {"r²SCAN+rVV10": 0.96, "rev-vdW-DF2": 1.12, "PBE0-D3(BJ)": 1.15, "r²SCAN": 1.32}, "r²SCAN+rVV10": {"it_is": "a converged saddle", "zero-point_energy_above_the_free_gas's_eV": 0.05, "gas's_wavenumbers_per_cm": [120, 150, 220, 310, 630, 640, 1350, 2420], "gas's_bonds_Å": [1.166, 1.169], "nearest_contacts_Å": "C···O 2.48, O···O 2.48, O···O 2.59, C···O 2.63, C···O 2.67, C···O 2.89", "gas's_Bader_charge": -0.04, "from_its_centre_to_the_untouched_film's_nearest_atom_Å": 2.04, "film's_largest_move_Å": "O 0.65", "film's_strain_energy_eV": 0.63, "film's_bonds_changed": "none", "gas's_atoms_from_its_centre_Å": "C 0.00 0.01 0.01; O 1.04 0.25 -0.46; O -1.04 -0.26 0.46", "film's_atoms_within_4_Å_of_that_centre": "O 1.15 -2.11 0.59; O 1.49 -0.22 2.16; O -0.37 -2.05 -1.66; O 0.25 2.41 -1.40; O -0.82 0.33 -2.74; Si 0.78 -2.84 -0.83; Si -0.97 1.89 -2.31; P 2.15 -1.58 1.67; O -2.27 1.92 1.10; O 0.85 2.43 2.12; Si -1.04 -1.27 -2.91; O -2.36 1.99 -1.51; Si 1.95 1.31 2.52; O 3.38 -1.12 0.83; O 2.78 2.57 -0.63; Si 1.61 3.28 -1.48; Si -3.16 2.36 -0.17; O 2.06 -2.90 -1.80"}}, "barrier_to_diffusion_eV": {"r²SCAN+rVV10": 1.41, "rev-vdW-DF2": 1.48, "PBE0-D3(BJ)": 1.54, "r²SCAN": 1.46}, "the_step_across_that_top_in_r²SCAN+rVV10": {"gas's_move_Å": 3.6, "film's_largest_move_Å": 0.6, "smallest_ring_found_that_the_gas_passes_through": "Si₇PO₈", "top_above_the_minima_on_its_two_sides,_at_the_relaxations'_settings_eV": [1.41, 0.19]}}, "cell 2": {"search": "The potential tried 72 windows and relaxed 18 hops among 22 sites, in 20,616 force calls. The path repeats after 11.4 Å. DFT was run at 2 of its 9 tops, and at 4 of rival paths.", "highest_top": {"energy_above_the_free_gas_eV": {"r²SCAN+rVV10": 0.51, "rev-vdW-DF2": 0.75, "PBE0-D3(BJ)": 0.62, "r²SCAN": 0.85}, "r²SCAN+rVV10": {"it_is": "a converged saddle", "zero-point_energy_above_the_free_gas's_eV": 0.04, "gas's_wavenumbers_per_cm": [80, 160, 190, 260, 610, 640, 1350, 2410], "gas's_bonds_Å": [1.167, 1.169], "nearest_contacts_Å": "C···O 2.42, C···O 2.52, O···O 2.62, O···O 2.89, O···O 2.94, O···O 2.99", "gas's_Bader_charge": -0.03, "from_its_centre_to_the_untouched_film's_nearest_atom_Å": 2.03, "film's_largest_move_Å": "O 0.50", "film's_strain_energy_eV": 0.39, "film's_bonds_changed": "none", "gas's_atoms_from_its_centre_Å": "C 0.00 -0.01 0.00; O 1.03 0.54 0.10; O -1.03 -0.53 -0.10", "film's_atoms_within_4_Å_of_that_centre": "O 0.86 -2.27 0.19; O -1.23 1.81 -1.23; O -0.66 2.50 1.38; Si -0.83 2.99 -0.17; O 0.63 -1.65 2.75; Si 0.52 -2.83 1.66; O 2.72 -1.32 -1.42; O -1.02 -0.10 -3.19; Si 1.85 -2.65 -1.02; Si -1.19 1.49 -2.81; O -2.82 1.22 1.54; O -2.58 -1.35 1.85; Si -1.74 1.98 2.48; O 0.53 3.59 -0.75; O -1.11 0.98 3.60; Si -3.62 -0.16 1.61; O -0.97 -3.45 1.71"}}, "barrier_to_diffusion_eV": {"r²SCAN+rVV10": 1.0, "rev-vdW-DF2": 1.15, "PBE0-D3(BJ)": 1.04, "r²SCAN": 1.02}, "the_step_across_that_top_in_r²SCAN+rVV10": {"gas's_move_Å": 3.9, "film's_largest_move_Å": 0.4, "smallest_ring_found_that_the_gas_passes_through": "Si₁₀PO₁₁", "larger_ring_found_around_the_gas_at_the_top": "Si₁₂O₁₂", "top_above_the_minima_on_its_two_sides,_at_the_relaxations'_settings_eV": [1.02, 0.1]}}, "cell 3": {"search": "The potential tried 73 windows and relaxed 50 hops among 36 sites, in 36,285 force calls. The path repeats after 11.5 Å. DFT was run at 4 of its 6 tops, and at 3 of rival paths.", "highest_top": {"energy_above_the_free_gas_eV": {"r²SCAN+rVV10": 0.89, "rev-vdW-DF2": 0.99, "PBE0-D3(BJ)": 1.1, "r²SCAN": 1.3}, "r²SCAN+rVV10": {"it_is": "a structure that was relaxed across the path, where the energy was still rising", "zero-point_energy_above_the_free_gas's_eV": 0.05, "gas's_wavenumbers_per_cm": [150, 160, 220, 270, 600, 630, 1360, 2420], "gas's_bonds_Å": [1.165, 1.168], "nearest_contacts_Å": "C···O 2.46, O···O 2.57, C···O 2.58, O···O 2.68, O···Si 2.69, O···O 2.70", "gas's_Bader_charge": -0.04, "from_its_centre_to_the_untouched_film's_nearest_atom_Å": 2.02, "film's_largest_move_Å": "O 0.93", "film's_strain_energy_eV": 0.78, "film's_bonds_changed": {"made": {"Si–O": 1}}, "gas's_atoms_from_its_centre_Å": "C 0.00 0.00 0.00; O 0.78 0.54 0.68; O -0.78 -0.54 -0.68", "film's_atoms_within_4_Å_of_that_centre": "O -1.93 1.24 0.88; O -1.14 -1.03 2.07; O 1.86 -1.34 -1.45; O 0.67 2.23 -1.82; Si -2.06 0.30 2.21; Si 0.73 -1.86 -2.48; O 2.85 1.08 -0.97; O -1.71 1.73 -2.19; O 0.02 -0.61 -3.24; O 1.30 -1.83 2.42; O -0.30 -2.84 -1.73; Si 2.06 2.47 -0.98; Si -0.26 -2.32 2.49; O -1.08 3.36 -0.48; O 1.65 3.14 0.44; Si 3.17 -0.38 -1.61; Si -2.09 2.84 0.69; P -0.73 2.95 -1.94; O -0.39 -3.61 1.53"}}, "barrier_to_diffusion_eV": {"r²SCAN+rVV10": 1.43, "rev-vdW-DF2": 1.46, "PBE0-D3(BJ)": 1.56, "r²SCAN": 1.51}}, "cell 4": {"search": "The potential tried 71 windows and relaxed 23 hops among 26 sites, in 18,848 force calls. The path repeats after 11.9 Å. DFT was run at 1 of its 6 tops, and at 0 of rival paths. It found a dip beside the highest, and so searched on beyond that.", "highest_top": {"energy_above_the_free_gas_eV": {"r²SCAN+rVV10": 0.64, "rev-vdW-DF2": 0.95, "PBE0-D3(BJ)": 0.77, "r²SCAN": 1.01}, "r²SCAN+rVV10": {"it_is": "a converged saddle", "zero-point_energy_above_the_free_gas's_eV": 0.05, "gas's_wavenumbers_per_cm": [150, 160, 210, 270, 600, 640, 1360, 2430], "gas's_bonds_Å": [1.165, 1.167], "nearest_contacts_Å": "C···O 2.52, C···O 2.52, O···O 2.57, O···Si 2.64, O···O 2.66, O···O 2.70", "gas's_Bader_charge": -0.04, "from_its_centre_to_the_untouched_film's_nearest_atom_Å": 2.09, "film's_largest_move_Å": "O 0.50", "film's_strain_energy_eV": 0.48, "film's_bonds_changed": "none", "gas's_atoms_from_its_centre_Å": "C 0.00 0.01 0.00; O -0.28 0.43 1.05; O 0.28 -0.44 -1.04", "film's_atoms_within_4_Å_of_that_centre": "O 0.55 -2.28 0.91; O 2.43 -0.32 0.56; O -1.99 0.73 -1.91; O -2.79 -0.77 0.11; Si 2.07 -1.78 1.18; O 2.31 1.64 -1.05; Si -2.97 0.66 -0.63; P 3.07 0.97 -0.01; O -2.64 1.88 0.38; Si -1.01 0.47 -3.16; O -0.48 3.05 1.51; O 0.35 1.32 -3.20; O -1.82 -2.26 2.04; O -0.65 -1.09 -3.35; Si -1.65 3.17 0.39; Si -0.61 -3.22 1.55; O -1.11 3.28 -1.13; Si -3.12 -1.45 1.53; O 2.24 -1.53 2.76"}}, "barrier_to_diffusion_eV": {"r²SCAN+rVV10": 1.19, "rev-vdW-DF2": 1.29, "PBE0-D3(BJ)": 1.18, "r²SCAN": 1.19}, "the_step_across_that_top_in_r²SCAN+rVV10": {"gas's_move_Å": 2.1, "film's_largest_move_Å": 0.8, "smallest_ring_found_that_the_gas_passes_through": "Si₁₀O₁₀", "top_above_the_minima_on_its_two_sides,_at_the_relaxations'_settings_eV": [0.54, 0.1]}}, "cell 5": {"search": "The potential tried 71 windows and relaxed 22 hops among 36 sites, in 16,961 force calls. The path repeats after 11.6 Å. DFT was run at 3 of its 5 tops, and at 2 of rival paths.", "highest_top": {"energy_above_the_free_gas_eV": {"r²SCAN+rVV10": 0.48, "rev-vdW-DF2": 0.7, "PBE0-D3(BJ)": 0.63, "r²SCAN": 0.86}, "r²SCAN+rVV10": {"it_is": "a converged saddle", "zero-point_energy_above_the_free_gas's_eV": 0.04, "gas's_wavenumbers_per_cm": [150, 170, 180, 220, 600, 650, 1350, 2410], "gas's_bonds_Å": [1.167, 1.17], "nearest_contacts_Å": "C···O 2.60, C···O 2.63, O···O 2.73, O···O 2.74, C···O 2.78, C···O 2.82", "gas's_Bader_charge": -0.03, "from_its_centre_to_the_untouched_film's_nearest_atom_Å": 2.21, "film's_largest_move_Å": "O 1.00", "film's_strain_energy_eV": 0.6, "film's_bonds_changed": "none", "gas's_atoms_from_its_centre_Å": "C 0.00 0.00 -0.03; O 1.05 0.48 0.21; O -1.05 -0.48 -0.19", "film's_atoms_within_4_Å_of_that_centre": "O -0.85 1.33 2.07; O -0.35 1.27 -2.27; O -0.71 2.68 -0.24; O -0.09 -1.27 2.49; O 2.06 -0.96 -1.90; O 0.41 -2.87 -1.10; Si -0.22 0.22 3.09; O 2.35 -2.02 0.46; P -1.06 2.42 -1.73; Si 1.92 -2.32 -1.05; Si -0.84 2.77 1.36; O -2.09 -2.39 -1.84; O 1.28 0.69 3.44; O -2.64 2.34 -1.68; Si -1.03 -3.51 -1.40"}}, "barrier_to_diffusion_eV": {"r²SCAN+rVV10": 0.9, "rev-vdW-DF2": 1.01, "PBE0-D3(BJ)": 0.94, "r²SCAN": 0.96}, "the_step_across_that_top_in_r²SCAN+rVV10": {"gas's_move_Å": 5.4, "film's_largest_move_Å": 1.2, "smallest_ring_found_that_the_gas_passes_through": "Si₇P₂O₉", "larger_ring_found_around_the_gas_at_the_top": "Si₈P₂O₁₀", "top_above_the_minima_on_its_two_sides,_at_the_relaxations'_settings_eV": [0.88, 0.1]}}}, "notes_on_the_results": {"doubts": ["The relaxations from the two sides of cell 3's highest top ended in about the same place, so DFT hasn't shown what it joins.", "At cell 3's highest top, no saddle was accepted, and the energy was still rising along the proposed direction, so that value could be too low or too high."]}, "run_times": ["r²SCAN+rVV10 relaxation and vibrations of the free gas, in VASP (3 atoms): 608 s on 16 vCPUs (Intel Xeon).", "single points in r²SCAN+rVV10, then rev-vdW-DF2, then r²SCAN, then PBE0-D3(BJ), in VASP, 16 runs (3 to 113 atoms): 222 to 2,127 s each on 16 vCPUs (AMD EPYC, Intel Xeon).", "r²SCAN+rVV10 relaxation of the film alone, in VASP, 11 runs (110 atoms): 235 to 768 s each on 16 vCPUs (AMD EPYC, Intel Xeon).", "the search for sites and paths with the learned potential PET-MAD-S 1.6, 5 runs (113 atoms): 3,435 to 5,910 s each on 16 vCPUs (AMD EPYC, Intel Xeon).", "r²SCAN+rVV10 relaxation of the gas at a site, in VASP, 14 runs (113 atoms): 206 to 791 s each on 16 vCPUs (AMD EPYC, Intel Xeon).", "r²SCAN+rVV10 search for the saddle at a top, in VASP, 27 runs (113 atoms): 350 to 3,159 s each on 16 vCPUs (AMD EPYC, Intel Xeon).", "r²SCAN+rVV10 relaxations from both sides of the highest top, in VASP, 7 runs (113 atoms): 1,370 to 2,516 s each on 16 vCPUs (AMD EPYC, Intel Xeon).", "single points in r²SCAN+rVV10, in VASP, 10 runs (110 atoms): 213 to 765 s each on 16 vCPUs (AMD EPYC, Intel Xeon).", "r²SCAN+rVV10 vibrations of the gas in the held film, in VASP, 10 runs (113 atoms): 818 to 1,506 s each on 16 vCPUs (AMD EPYC, Intel Xeon)."]}